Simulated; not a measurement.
{"formula": "GaCrNbO6", "space_group": "P4_2nm", "property": "magnetic ground state among collinear orders", "method": {"name": "r²SCAN+U (U = 1 eV on Cr)", "program": "dft", "known_error": "On oxides and halides with a U in our tests, it told rightly whether a magnet has a net moment or is an antiferromagnet in 158 of 184, missed measured ordered moments by 0.3 μB on average, and gave an order to 10 of 11 that really have none. Its competing phases and elements may have used any of our builds. Put on one zero, their energies agreed within 0.13 meV per atom in nine of ten, but about one magnetic run in fifty ended in another state."}, "notes": ["The moments are spins alone, and a site's is that within a sphere whose radius is about 0.4 of its atom's shortest bond.", "A label such as O3 counts that element's sites, in the structure's order."], "caution": "Some of these results are doubtful; see the notes after them.", "structure": {"cell": {"a": 4.561, "c": 8.978}, "sites": [["Ga", "2a", 0, 0, 0], ["Cr", "2a", 0, 0, 0.3317], ["Nb", "2a", 0, 0, 0.6619], ["O", "4c", 0.1935, 0.1935, 0.1713], ["O", "4c", 0.1969, 0.1969, 0.4977], ["O", "4c", 0.2065, 0.2065, 0.8326]], "relaxed_in": "r²SCAN+U (U = 1 eV on Cr)", "starting_structure": "a calculated one from the Alexandria database"}, "values": {"magnetic_order": "ferromagnetic", "kind_of_order_is_decided_in_this_method": true, "net_moment_μB_per_formula_unit": 2.0, "magnetisation_T": 0.25, "site_moments_μB": {"Cr": 1.76, "O3": -0.06}, "list_of_orders": [{"order": "parallel spins", "energy_meV_per_magnetic_atom": 0}, {"order": "spins opposed in none of the Cr–Cr pairs at 4.56 Å and half at 5.53 Å", "energy_meV_per_magnetic_atom": 1.4}, {"order": "spins opposed in all of the Cr–Cr pairs at 4.56 Å and half at 5.53 Å", "energy_meV_per_magnetic_atom": 1.5}, {"order": "spins opposed in none of the Cr–Cr pairs at 4.56 Å and all at 5.53 Å", "energy_meV_per_magnetic_atom": 2.8}]}, "ground_state": {"method": "r²SCAN+U", "program": "dft", "energy_above_hull_meV_per_atom": 67}, "notes_on_the_results": {"notes": ["By their coarse meshes of k-points, the list's energies can be several meV off.", "This is the lowest state found from 14 collinear starts. The list's distances and energies, per Cr, are from rougher runs with fewer k-points, on the structure relaxed from parallel spins. With the full k-points, and relaxed only where that promised a gain, the best other state of short period (spins opposed in none of the pairs at 4.56 Å and all at 5.53 Å) lies 2.8 meV per Cr higher. An order that turns over less often, as with two layers up and two down, or unevenly, as with one spin in four, lies closer to parallel spins, at +1.4 meV per Cr with the full k-points, but isn't counted as the best other state. At least one more order whose period is longer than the shortest in its direction lies closer too, and isn't counted either. The list leaves out further states, from +2.9 up.", "The electrons with a U may settle in several states, and this is the lowest that a search found in this cell.", "In our tests on oxides of tetravalent or pentavalent Cr, so narrow a gap in r²SCAN with a U was typically a quarter of HSE06's. So it may be several times too narrow, though the only one that we could set against measurement was too wide."]}}